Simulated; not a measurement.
{"formula": "AgCdAlF6", "space_group": "P-31c", "property": "spin–orbit splittings at the band edges", "method": {"name": "r²SCAN with spin–orbit coupling", "program": "dft", "known_error": "In our tests on 11 semiconductors with no atom heavier than tellurium, r²SCAN's split-off energies were typically 5% under the measured ones (in Carrier and Wei, arXiv:cond-mat/0403409), while its gaps are usually too narrow, and its spin splittings have had only one test against measurement (Sakano et al., arXiv:1205.3005)."}, "notes": ["The bands, and so the gap, were made self-consistent with spin–orbit coupling, with no atom moved.", "The crystal has an inversion, which with time reversal keeps every level twofold, so no band's spins are split.", "Coordinates of k are in the reciprocal axes of the conventional cell.", "The remaining notes are on the crystal's structure and ground state.", "r²SCAN puts Cu's and Ag's filled d levels too high, so such a compound's gap is typically 1 to 2 eV too narrow, and can close."], "structure": {"cell": {"a": 5.52, "c": 9.437}, "sites": [["Ag", "2b", 0, 0, 0], ["Cd", "2c", "1/3", "2/3", 0.25], ["Al", "2d", "2/3", "1/3", 0.25], ["F", "12i", 0.0563, 0.4009, 0.6416]], "relaxed_in": "r²SCAN", "starting_structure": "a calculated one from the Alexandria database"}, "values": {"r²SCAN_gap_without_the_coupling_eV": 2.48, "r²SCAN_gap_with_the_coupling_eV": 2.39, "valence_top_at": "near k = (0.33, 0.33, 0.33)", "conduction_bottom_at": "Γ", "valence_spin_splitting_meV": 0, "valence_spin_splitting_coefficient_α_eV_Å": 0, "conduction_spin_splitting_meV": 0, "conduction_spin_splitting_coefficient_α_eV_Å": 0}, "ground_state": {"method": "r²SCAN", "program": "dft", "energy_above_hull_meV_per_atom": 51, "magnetic_order": "none"}, "notes_on_the_results": {"notes": ["Without the coupling, neither edge is a threefold level that lies clear of the other bands, so no split-off energy is given."]}, "run_times": {"this_property": ["r²SCAN+SOC single point with band energies (18 atoms, 48 k-points, with a search for the band edges over many further k-points): 9 s on 16 vCPUs (Intel Xeon)."]}}